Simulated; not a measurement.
{"property": "migration barrier, by several methods", "host": "SiC", "host_structure": "4H", "defect": "interstitial Zr", "charge": 0, "unpaired_electrons": 2, "definition": "The highest point of the lowest path that was found on which the guest can travel without end in at least one direction, counted from the defect's lowest form (a form is a relaxed local minimum), at a fixed charge and spin. As for diffusion in equilibrium, the path needn't pass through that form, though a guest that starts there has to get out of it first. The guest may take a host atom's site while that atom stays beside it (within 3.3 Å for the lowest form, unless the path has a lower one, and about 4.7 Å on the way, or 0.3 Å more in the larger cell). It leaves out the energy to form the defect, and any trapping at others. That path is r²SCAN's, for travel within the (0 0 1) plane. A rough first look in r²SCAN tried the charges +4, +3, +2, +1 and 0. This one was taken as the lowest of those over part of the gap. It needn't be the stable one at a given Fermi level.", "in_every_method": "The structures are r²SCAN's, in fixed supercells on the host's r²SCAN lattice, and the other methods' values are at those. A method shares the doubts of those that it builds on. There is no zero-point, thermal or spin–orbit term, and the two functionals have no added dispersion term. The number of unpaired electrons is held.", "check_against_measurements": "Only the two functionals were set against measurements of anything like this defect. The search can miss a lower form or path, which no later method would mend, and a measured barrier can include trapping or be along a harder direction.", "methods": [{"method": "r²SCAN", "program": "dft", "how": "Plane-wave PAW DFT, on the host's r²SCAN lattice, with the supercell fixed and all atoms free. Forms were relaxed from many starts and joined by climbing-image elastic bands, in r²SCAN at 420 eV, in 96 sites with one mean-value k-point. The search then went on from its low forms and hops in 400 sites with one mean-value k-point. In all it took 291 relaxations and 303 bands in r²SCAN. r²SCAN's barrier is from single points on the deciding structures, at 520 eV with 2×2×2 k-points. Those runs were made earlier, and aren't among the times below.", "known_error": "It missed 10 loosely measured barriers of interstitials, most in nitrides, by 0.43 eV on average (at worst 1.15 too low).", "doubts": ["Some of these results are doubtful; see the notes after them."], "barrier_eV": 1.93, "notes_on_the_results": {"doubts": ["If the spin changes on the way, to 0 unpaired electrons, the barrier in r²SCAN could be as low as 1.45 eV. The crossing between the spins wasn't calculated.", "If the spin changes on the way, to 0 unpaired electrons, the barrier in HSE06 could be as low as 1.50 eV. The crossing between the spins wasn't calculated. That was in the earlier runs, in which HSE06 also relaxed the structures."]}}, {"method": "HSE06", "program": "dft", "how": "r²SCAN's value, plus the change from r²SCAN to HSE06 in self-consistent single points, in 96 sites at 520 eV with one mean-value k-point.", "known_error": "With its own structures it did about as well as r²SCAN on those.", "barrier_eV": 1.98}, {"method": "RPA+ on r²SCAN's orbitals", "program": "dft", "how": "r²SCAN's value, plus the change from r²SCAN to exact exchange with random-phase correlation and a local short-range correction, evaluated once on r²SCAN's orbitals. That is for the whole cell of 96 sites at 500 eV, without the cores' correlation, at the one k-point (½, ½, 0).", "known_error": "It wasn't checked on this sort of defect, and was no nearer than r²SCAN to other guests' measured barriers. Another k-point moved its change by up to 0.24 eV in a test with a small gap, and by 0.03 or less in four others.", "barrier_eV": 2.1, "each_run_with_its_scf": ["14.7 minutes on 32 vCPUs, with 22 GiB", "14.9 minutes on 32 vCPUs, with 22 GiB"]}, {"method": "RPA+ on HSE06's orbitals", "program": "dft", "how": "HSE06's value, plus the change from HSE06 to exact exchange with random-phase correlation and a local short-range correction, evaluated once on HSE06's orbitals. That is for the whole cell of 96 sites at 500 eV, without the cores' correlation, at the one k-point (½, ½, 0).", "known_error": "It wasn't checked on this sort of defect, and was no nearer than r²SCAN to other guests' measured barriers. Other k-points moved its change by up to 0.05 eV in five hops in Si and Ge.", "barrier_eV": 2.08, "each_run_with_its_scf": ["18.2 minutes on 32 vCPUs, with 30 GiB", "17.7 minutes on 32 vCPUs, with 30 GiB"]}, {"method": "CCSD(T) embedded in RPA+", "program": "dft", "how": "The value in RPA+ on HSE06's orbitals, plus the change when coupled cluster with singles, doubles and perturbative triples replaces it for a region around the defect, in the same cell and at the same k-point. It keeps about 8 to 11 virtual natural orbitals for each occupied one, with an MP2 correction for more. The rest of the crystal stays in RPA+.", "known_error": "It wasn't checked on this sort of defect, and was no nearer than r²SCAN to other guests' measured barriers. A larger region or more virtual orbitals moved it by up to 0.03 eV in five simple closed-shell hops.", "why_null": "It wasn't run, since a region of whole shells, with all the nearest neighbours of the atoms that change, would have over about 33 occupied orbitals, the limit that was set for these machines' memory.", "barrier_eV": null}], "structures": {"about": "r²SCAN's places in the smaller cell, in Å, of the atoms near the change, at the minimum and then at the saddle, where like atoms are paired by nearness. The saddle needn't lie beside the minimum, so the arrows needn't show a single hop, and an atom's periodic image may be nearer to the guest than the place that is shown.", "unit_cell_ang": [[3.078, 0.0, 0.0], [-1.539, 2.665, 0.0], [0.0, 0.0, 10.077]], "supercell_ang": [[0.0, 0.0, 10.077], [0.0, 10.661, 0.0], [-9.233, -5.33, 0.0]], "atoms": ["Zr 0.00 0.00 0.00 → -0.80 0.30 -0.52", "Si -1.96 0.86 -1.00 → -2.36 2.00 -0.11", "Si 1.42 0.82 -1.73 → 1.55 0.82 -1.00", "C -3.42 1.70 -1.58 → -3.47 1.76 -1.53", "C 2.98 1.72 -1.60 → 3.00 1.72 -1.57", "C -0.32 1.70 -1.59 → 0.13 1.78 -1.70", "C 1.31 -1.13 -1.59 → 1.29 -1.02 -1.55", "C -1.83 0.78 1.04 → -1.91 0.80 1.36", "C -3.30 3.43 0.99 → -3.27 3.33 0.99", "C -1.77 -1.02 -1.54 → -1.75 -1.28 -1.60", "C 1.37 0.79 1.33 → 1.27 0.77 0.96", "Si -3.33 3.45 -0.90 → -3.42 3.60 -1.26", "C -0.24 -1.98 1.04 → -0.27 -1.87 0.96", "Si -3.33 1.67 1.64 → -3.48 1.60 1.89", "Si -0.24 -2.12 -1.00 → -0.21 -2.10 -0.98", "Si 2.88 1.66 -3.49 → 2.89 1.67 -3.46", "Si 1.43 -1.06 1.76 → 1.30 -1.02 1.61", "Si -0.20 1.77 1.76 → -0.24 1.71 1.75", "Si -0.19 1.64 -3.47 → -0.15 1.66 -3.46", "Si 1.32 -0.99 -3.47 → 1.31 -1.02 -3.44", "Si -0.24 3.43 -0.89 → -0.22 3.38 -0.90", "Si -1.83 -1.06 1.67 → -1.86 -1.04 1.73", "C -1.78 4.30 -1.53 → -1.74 4.33 -1.57", "C -0.22 3.46 1.00 → -0.21 3.45 1.02", "Si 4.40 0.77 -0.90 → 4.43 0.80 -0.90", "Si -4.88 0.75 -0.90 → -4.89 0.79 -0.87", "C 2.90 -0.13 -4.08 → 2.85 -0.11 -4.07", "C 1.33 2.58 -4.08 → 1.38 2.56 -4.09", "Si -3.32 1.67 -3.46 → -3.28 1.67 -3.38", "Si -1.77 4.32 1.62 → -1.75 4.32 1.64", "Si 2.87 3.42 -0.90 → 2.88 3.47 -0.90", "Si 2.85 -1.92 -0.89 → 2.81 -1.91 -0.90", "Si 2.89 1.67 1.69 → 2.84 1.64 1.61", "C -0.25 -0.15 -4.08 → -0.22 -0.14 -4.04", "C -4.85 0.76 0.99 → -4.91 0.75 1.04", "Si -3.31 -1.91 -0.90 → -3.29 -1.93 -0.90", "Si -1.76 -1.02 -3.44 → -1.75 -1.06 -3.41", "C 4.37 -1.00 -1.53 → 4.25 -0.92 -1.56"]}, "run_times": ["r²SCAN single point, in the DFT code, 2 runs (97 atoms): 12 to 13 s each on 16 vCPUs (AMD EPYC).", "HSE06 single point, in the DFT code, 2 runs (97 atoms): 61 to 64 s each on 16 vCPUs (AMD EPYC).", "RPA+ single point on r²SCAN's orbitals, in the DFT code, 2 runs (97 atoms): 880 to 898 s each on 32 vCPUs (AMD EPYC).", "RPA+ single point on HSE06's orbitals, in the DFT code, 2 runs (97 atoms): 1,062 to 1,093 s each on 32 vCPUs (AMD EPYC)."]}